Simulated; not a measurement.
{"formula": "GeSiAsP", "space_group": "P3m1", "property": "Bader charges", "method": {"name": "r²SCAN+rVV10, with Bader's analysis of the density", "program": "our DFT code", "known_error": "In our tests on over 100 crystals, our DFT code's and VASP's mean charges of an element differed by 0.01 e in the median, and by about 0.3 e at most, in perchlorates, where our DFT code's match a calculation with all the electrons."}, "notes": ["A Bader charge is not an oxidation state: in a salt it's usually smaller, and in an alloy it also counts how the atoms share the space.", "Our own script averages the atoms' charges, and gives any maximum of the density on a bond between two like atoms of a non-metal or metalloid to those atoms."], "caution": "The crystal's structure or ground state is in some doubt; see the notes after the results.", "structure": {"cell": {"a": 3.648, "c": 7.765}, "sites": [["Ge", "1a", 0, 0, 0], ["Si", "1a", 0, 0, 0.3059], ["As", "1b", "1/3", "2/3", 0.8506], ["P", "1c", "2/3", "1/3", 0.4272]], "relaxed_in": "r²SCAN+rVV10", "starting_structure": "a calculated one from the Alexandria database"}, "values": {"mean_charges_e": {"Ge": 0.23, "Si": 1.49, "As": -0.32, "P": -1.4}, "mean_basin_volumes_Å3": {"Ge": 19.1, "Si": 12.5, "As": 27.5, "P": 30.5}}, "ground_state": {"method": "r²SCAN+rVV10", "program": "our DFT code", "energy_above_hull_meV_per_atom": 53, "magnetic_order": "none"}, "notes_on_the_results": {"notes": ["The remaining notes are on the crystal's structure and ground state.", "In r²SCAN+rVV10, a gap as narrow as this crystal's is often half the real one, or less."]}, "run_times": {"this_property": ["Our DFT code, r²SCAN+rVV10 single point with Bader charges (4 atoms, 500 k-points): 12 s on 4 vCPUs (AMD EPYC)."]}}